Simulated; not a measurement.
{"formula": "Y2NiGa8", "space_group": "P4/mmm", "property": "relaxed structure and formation energy", "method": {"name": "r²SCAN", "program": "dft", "known_error": "On alloys and other crystals with few anions or none in our tests, it missed measured formation enthalpies by 0.05 eV per atom and volumes by 1.5% on average. Its competing phases and elements may have used any of our builds. Put on one zero, their energies agreed within 0.13 meV per atom in nine of ten, but about one magnetic run in fifty ended in another state."}, "notes": ["A learned potential took the relaxation's first steps, and DFT finished it. No distortion of lower symmetry was looked for, except any that an order of spins or orbitals brings, so the crystal may be unstable against one.", "The hull is built from a list of measured and predicted phases of these elements, in the same method. Most of those were relaxed by a learned potential and then loosely by DFT, which in a few left the potential's cell as it was.", "In our tests the cohesive energies of 22 transition metals missed by 0.4 eV per atom on average, and a compound carries its elements' errors in proportion.", "The states at the Fermi level are averaged over about 0.1 eV.", "A label such as Ga1 counts that element's sites, in the structure's order.", "The formation energy is relative to hcp Y (ferromagnetic in r²SCAN, unlike the real metal; the moments lower that metal by about 40 meV per Y atom), ferromagnetic fcc Ni and α-Ga.", "Our list of phases has no other structure of this formula, so none was compared."], "values": {"formation_energy_eV_per_atom": -0.503, "energy_above_hull_meV_per_atom": 35, "cohesive_energy_eV_per_atom": 3.74, "band_gap_eV": 0.0, "states_at_fermi_level_per_eV_per_atom": 0.32, "unenhanced_sommerfeld_coefficient_mJ_per_K2_per_mol_of_atoms": 0.75, "density_g_per_cm3": 6.72, "volume_Å3_per_atom": 17.85, "magnetic_order": "none", "dimensions_of_bonding": 3, "is_polar": false, "nearest_neighbours_Å": {"Ni–Ga": 2.48, "Ga–Ga": 2.58, "Y–Ga": 2.97}, "neighbours": {"Y": "12 Ga (4 at 2.97 and 8 at 2.99 Å)", "Ni": "8 Ga at 2.48 Å [cube]", "Ga1": "8 Ga (4 at 2.99 and 4 at 3.06 Å) and 4 Y at 2.99 Å [cuboctahedron]", "Ga2": "8 Ga (4 at 2.91 and 4 at 3.06 Å) and 4 Y at 2.99 Å [cuboctahedron]", "Ga3": "2 Ni at 2.48 Å, 7 Ga (1 at 2.58, 2 at 2.91 and 4 at 2.99 Å) and 2 Y at 2.97 Å"}, "shortest_distances_of_other_pairs_Å": {"Y–Ni": 3.38}, "lowest_mixture_of_other_formulas": [{"formula": "Y3NiGa10", "space_group": "Pmmm", "share_of_atoms": 0.745, "formation_energy_eV_per_atom": -0.592, "structure_is_by_analogy": true}, {"formula": "Y2NiGa12", "space_group": "P4/nbm", "share_of_atoms": 0.166, "formation_energy_eV_per_atom": -0.402, "structure_is_by_analogy": true}, {"formula": "Ni3Ga7", "space_group": "R-3m", "share_of_atoms": 0.089, "formation_energy_eV_per_atom": -0.337, "structure_is_from": "our own calculations"}], "energy_above_that_mixture_meV_per_atom": 35}, "structure": {"cell": {"a": 4.228, "c": 10.987}, "sites": [["Y", "2g", 0, 0, 0.3075], ["Ni", "1a", 0, 0, 0], ["Ga", "2e", 0, 0.5, 0.5], ["Ga", "2h", 0.5, 0.5, 0.2992], ["Ga", "4i", 0, 0.5, 0.1174]], "relaxed_in": "r²SCAN", "before_relaxation": {"source": "a calculated one from the Alexandria database", "space_group": "P4/mmm", "cell": {"a": 4.266, "c": 11.077}, "sites": [["Y", "2g", 0, 0, 0.3065], ["Ni", "1a", 0, 0, 0], ["Ga", "2e", 0, 0.5, 0.5], ["Ga", "2h", 0.5, 0.5, 0.3036], ["Ga", "4i", 0, 0.5, 0.1186]]}}, "notes_on_the_results": {"notes": ["The relaxed crystal is itself among the listed phases, one from Alexandria.", "No lower state came from starting with parallel or opposed spins."]}, "run_times": {"relaxation_and_ground_state": ["The learned potential PET-OMat, first guess at the structure, which DFT may not use (11 atoms): 7 s on 4 vCPUs (AMD EPYC).", "r²SCAN single point, 7 runs (11 atoms): from 8 s (196 k-points, light settings) to 20 s (432 k-points) on 4 vCPUs (AMD EPYC), summing to 88 s.", "r²SCAN single point, 3 runs (22 atoms, spin-polarised, light settings): from 13 s (98 k-points) to 17 s (128 k-points) on 16 vCPUs (AMD EPYC), summing to 45 s.", "r²SCAN relaxation (11 atoms, 196 k-points, 5 steps): 10 s on 16 vCPUs (AMD EPYC).", "r²SCAN single point with band energies (11 atoms, 256 k-points, bands at 130 k-points): 12 s on 16 vCPUs (AMD EPYC).", "Together these used 24 vCPU-minutes."]}}